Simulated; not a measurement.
{"formula": "CoGaF5", "space_group": "C2/c", "property": "band gap and magnetic moments under pressure", "method": {"name": "r²SCAN+U (U = 2.3 eV on Co), from cells of slightly less and more volume with the shape and atoms relaxed, at 0 K", "program": "dft", "known_error": "In our tests of r²SCAN on nine mostly stiff crystals without moments, the gap's dE/d ln V was on average 1.0 eV from the measured one and its dE/dP 7 meV per GPa, though a soft crystal's error per GPa can be many times that, and those tests say nothing of a magnet's slopes."}, "notes": ["The remaining notes are on the crystal's structure and ground state.", "In our tests on five chlorides and bromides, the gap in r²SCAN with a U was up to 1.5 eV too narrow. We have tested no fluoride, whose gap may be several eV too narrow.", "r²SCAN+U can choose the wrong magnetic order, or give one to a crystal that really has none."], "caution": "Some of these results are doubtful; see the notes after them.", "values": {"gap_slope_with_pressure_meV_per_GPa": 23.9, "gap_slope_with_log_volume_eV": -1.95, "least_direct_gap_slope_with_log_volume_eV": -1.92, "log_moment_slope_with_log_volume": 0.01, "hydrostatic_bulk_modulus_GPa": 81.7}, "structure": {"cell": {"a": 8.36, "b": 6.108, "c": 7.324, "beta": 115.33}, "sites": [["Co", "4e", 0, 0.4692, 0.25], ["Ga", "4a", 0, 0, 0], ["F", "4e", 0, 0.0989, 0.25], ["F", "8f", 0.034, 0.2984, 0.9654], ["F", "8f", 0.2413, 0.0507, 0.6317]], "relaxed_in": "r²SCAN+U (U = 2.3 eV on Co)", "starting_structure": "a calculated one from the Alexandria database"}, "ground_state": {"method": "r²SCAN+U", "program": "dft", "energy_above_hull_meV_per_atom": 57, "band_gap_eV": 4.13, "magnetic_order": "antiferromagnetic"}, "notes_on_the_results": {"notes": ["With 2% less and more volume (steps of 0.02 in ln V), and the shape and atoms relaxed, in the same magnetic order, the pressure changes by +1.67 and −1.60 GPa, which is a bulk modulus of 81.7 GPa. Each 1% of volume changes a by 0.35%, b by 0.43% and c by 0.29%, and the angles too.", "The r²SCAN+U gap changes by +41 meV when squeezed and by −37 meV when stretched, so dE/d ln V is −1.95 eV and dE/dP is 23.9 meV per GPa.", "The least direct gap changes by +38 meV when squeezed and by −38 meV when stretched, so its dE/d ln V is −1.92 eV and its dE/dP is 23.5 meV per GPa.", "The integral of the spin density's size, which is 0.43 μB per atom, changes by −0.01% when squeezed and by +0.01% when stretched, so d ln m/d ln V is 0.01.", "In this method a strain lowers the structure's energy, so it is mechanically unstable, and these results are for it with its symmetry kept."]}, "run_times": {"this_property": ["r²SCAN+U relaxation in a fixed cell, 9 runs (14 atoms, 245 k-points, spin-polarised): from 48 s (3 steps) to 4.0 min (5 steps) on 16 vCPUs (Intel Xeon), summing to 14 min.", "r²SCAN+U single point with band energies, 3 runs (14 atoms, 245 k-points, bands at 43 k-points, spin-polarised): 25 to 39 s each on 16 vCPUs (Intel Xeon), summing to 95 s.", "Together these used 4.2 vCPU-hours."]}}